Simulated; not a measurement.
{"formula": "MoF5", "space_group": "C2/m", "property": "relaxed structure and ground state", "method": {"name": "r²SCAN+D4", "program": "dft", "in_general": "The crystal is relaxed with density functional theory in a plane-wave PAW code, using r²SCAN+D4, with spin. That is r²SCAN, a meta-GGA functional, with the D4 correction for dispersion forces. DFT starts from a learned potential's guess (PET-MAD or PET-OMat) where that lies near the starting structure, and from the starting structure too where the guess goes far. A few collinear magnetic orders are tried wherever a moment survives, and the relaxation keeps the starting symmetry unless such an order lowers it. All this is at 0 K, for perfectly ordered crystals, without zero-point energy, spin–orbit coupling or a Hubbard U. D4 adds an attraction between pairs of atoms, whose strength goes by their elements, their numbers of neighbours and their estimated charges, and a term for triples. For many elements the pairs' strength can change abruptly with the number of neighbours, which put steps of up to 40 meV per atom in the energies of their measured crystals as we scaled the cells. Such steps turned up with Be, Na, Mg, K, Ca, Cr, Mn, Fe, Co, Ni, Rb, Sr, Tc, Ru, Pd, In, Sn, Cs, Ba, Eu, Re, Os, Tl and Pb, though seldom with some of them. Smaller ones, of up to about 7 meV per atom, also turned up with some of the other elements, most often Mo and W."}, "values": {"volume_Å3_per_atom": 13.91, "density_g_per_cm3": 3.8, "formation_energy_eV_per_atom": -2.691, "band_gap_eV": 0.77, "least_direct_gap_eV": 0.77, "magnetic_order": "ferrimagnetic", "net_spin_moment_μB_per_formula_unit": 0.0, "largest_atomic_spin_moment_μB": 0.47}, "structure": {"cell": {"a": 9.468, "b": 14.171, "c": 5.024, "beta": 97.7}, "sites": [["Mo", "4g", 0, 0.2053, 0], ["Mo", "4i", 0.2592, 0, 0.7481], ["F", "4i", 0.1313, 0, 0.4446], ["F", "4i", 0.3365, 0, 0.0988], ["F", "8j", 0.108, 0.1861, 0.3219], ["F", "8j", 0.1166, 0.2948, 0.8786], ["F", "8j", 0.1273, 0.1022, 0.8704], ["F", "8j", 0.1265, 0.4067, 0.3591]], "relaxed_in": "r²SCAN+D4", "starting_structure": "a calculated one from the Materials Project", "before_relaxation": {"space_group": "C2/m", "cell": {"a": 9.505, "b": 14.109, "c": 5.052, "beta": 96.62}, "sites": [["Mo", "4g", 0, 0.2069, 0], ["Mo", "4i", 0.2596, 0, 0.7422], ["F", "4i", 0.1328, 0, 0.4434], ["F", "4i", 0.3372, 0, 0.0886], ["F", "8j", 0.1055, 0.1878, 0.3192], ["F", "8j", 0.1186, 0.2966, 0.8807], ["F", "8j", 0.1272, 0.1024, 0.8696], ["F", "8j", 0.1272, 0.4053, 0.3667]]}}, "notes_on_the_results": {"notes": ["Relaxed MoF₅: space group C2/m, 24 atoms in the primitive cell, 13.91 Å³ per atom, 3.80 g/cm³", "Neighbours: Mo1 has 6 F (2 at 1.81, 2 at 1.84 and 2 at 2.05 Å) [MoF₆ octahedron, uneven bonds, angles 84 to 96°]. Mo2 has 6 F (4 at 1.81 to 1.83 and 2 at 2.06 Å) [MoF₆ octahedron, uneven bonds, angles 84 to 96°]. F1, F2, F3, F4 and F6 have 1 Mo at 1.81 to 1.84 Å. F5 has 2 Mo at 2.05 and 2.06 Å (178° apart).", "The strongest bonds, judged by their lengths, form separate Mo₄F₂₀ groups, and the shortest contact between those is F–F at 2.62 Å.", "Formation energy: −2.691 eV per atom, from bcc Mo (space group Im-3m) and F₂ molecules.", "Magnetism: ferrimagnetic, with no net moment. Its opposed Mo moments are equal, as in an antiferromagnet, and it counts as ferrimagnetic only because no symmetry relates their sites. Spins are opposed in all of the Mo1–Mo2 pairs at 4.11 Å and in all at 4.84 Å. The pairs that F bridges at over 140° are Mo–F–Mo at 4.11 Å (178°), all opposed. The moments within atomic spheres, whose radii are about 0.4 of each atom's shortest bond and so grow with it, are Mo1 0.47, Mo2 −0.47, F4 0.06, F6 −0.06 μB.", "No state is clearly lower than this one, of those found from 23 collinear starts. On the structure relaxed from parallel spins, rougher runs with fewer k-points give the states these energies in meV per Mo, by the share of pairs that are opposed: all of Mo1–Mo2 at 4.13 Å, none at 4.84 Å and all of Mo1–Mo1 at 5.02 Å, −28; all of Mo1–Mo2 at 4.13 Å, half at 4.84 Å and none of Mo1–Mo1 at 5.02 Å, −28; all of Mo1–Mo2 at 4.13 Å, all at 4.84 Å and all of Mo1–Mo1 at 5.02 Å, −28; this order (all of Mo1–Mo2 at 4.13 Å, all at 4.84 Å and none of Mo1–Mo1 at 5.02 Å), −28; parallel, 0. With each relaxed and with the full k-points, this state lies 29 meV per Mo below parallel spins. The list leaves out further states, from −28 up.", "Band gap (r²SCAN+D4): 0.77 eV, direct, at the zone-boundary point k = (0.5, 0.5, −0.5). Both edges belong to the spin of the negative moments. The valence bands are as high at Γ, to within 0.01 eV. Here k is in the reciprocal axes of the conventional cell."]}, "run_times": {"this_calculation": ["r²SCAN+D4 single point, 29 runs (spin-polarised): from 4 s (24 atoms, 45 k-points, light settings) to 38 s (24 atoms, 36 k-points) on 16 vCPUs, summing to 5.9 min.", "r²SCAN+D4 single point (24 atoms, 45 k-points, light settings): 11 s on 4 vCPUs (AMD EPYC).", "r²SCAN+D4 relaxation, 6 runs (spin-polarised): from 20 s (48 atoms, 4×4×4 k-mesh, 2 steps) to 83 s (24 atoms, 54 k-points, 7 steps) on 16 vCPUs, summing to 3.4 min.", "r²SCAN+D4 single point with band energies, 2 runs (24 atoms, 128 k-points, spin-polarised): 15 s (bands at 26 k-points) and 24 s (bands at 127 k-points) on 16 vCPUs (AMD EPYC).", "Together these used 2.7 vCPU-hours."]}}